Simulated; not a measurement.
{"formula": "ZnBr2", "space_group": "I4_1/acd", "property": "effective masses", "method": {"name": "r²SCAN+rVV10 without spin–orbit coupling or phonons, as the bare bands' conductivity masses, averaged over each edge's carriers at 300 K", "program": "The DFT code and BoltzTraP2 26.3.1", "known_error": "In our tests against HSE06 with spin–orbit coupling, r²SCAN's mean masses were 8% off for the electrons of 12 semiconductors and 13% off for the holes of nine, which were mostly too light."}, "notes": ["A carrier's mass is the harmonic mean over directions.", "The distance to the next band is the least at one k-point, among the states within 0.1 eV of the edge.", "The remaining notes are on the crystal's structure and ground state.", "The gap of a halide in r²SCAN+rVV10 is typically 25 to 35% too narrow, by our tests."], "values": {"electron_mass_mₑ": 0.34, "electron_masses_by_direction_mₑ": {"in the ab plane": 0.35, "along c": 0.32}, "electron_density_of_states_mass_mₑ": 0.33, "effective_density_of_conduction_states_at_300_K_per_cm3": 4.9e+18, "conduction_bottom_at": "Γ", "distance_to_the_next_conduction_band_eV": 0.91, "hole_mass_mₑ": 3.0, "hole_masses_by_direction_mₑ": {"in the ab plane": 3.5, "along c": 2.4}, "hole_density_of_states_mass_mₑ": 5.3, "effective_density_of_valence_states_at_300_K_per_cm3": 3e+20, "valence_top_at": "Γ", "distance_to_the_next_valence_band_eV": 0.0}, "structure": {"origin_choice": 2, "cell": {"a": 11.204, "c": 21.837}, "sites": [["Zn", "32g", 0.1159, 0.1244, 0.3128], ["Br", "16d", 0, 0.25, 0.0042], ["Br", "16e", 0.2429, 0, 0.25], ["Br", "32g", 0.0082, -0.0015, 0.8755]], "relaxed_in": "r²SCAN+rVV10", "starting_structure": "a measured one from the Crystallography Open Database"}, "ground_state": {"method": "r²SCAN+rVV10", "program": "dft", "energy_above_hull_meV_per_atom": 0, "magnetic_order": "none"}, "run_times": {"this_property": ["r²SCAN+rVV10 single point with band energies, 6 runs (48 atoms, 2×2×2 k-mesh): from 13 s (bands at 9 k-points) to 3.5 min (bands at 320 k-points) on 16 vCPUs (AMD EPYC), summing to 9.8 min.", "BoltzTraP2, band interpolation and Boltzmann transport (48 atoms, 17 bands, 292 irreducible k-points): 4 s on 4 vCPUs (AMD EPYC).", "Together these used 2.6 vCPU-hours."]}}